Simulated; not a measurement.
{"fragment": "CHCC", "formula": "C3H", "face": "Ru(10-15)", "about": "Part of a network of reactions for the thermal atomic layer deposition of Ru on itself. The slab was cut from the crystal at rev-vdW-DF2's lattice (a = 2.711, c = 4.276 Å), and is 7.2 Å thick, with its lowest 50% of atoms held. It has narrow (0001) terraces, between steps of both close-packed sorts. In rev-vdW-DF2's tests of this slab with Cl, CO and an adatom, a finer k-mesh than the energies' moved an energy of adsorption by up to 0.01 eV (0.6%), a wider cell (where the site was the same) by 0.01 eV (0.6%), and more held layers by 0.13 eV (7.0%), where the percentages are of those energies' mean size.", "method": "Plane-wave PAW DFT. rev-vdW-DF2 made the structures and vibrations, from starts that learned potentials proposed, and r²SCAN+rVV10, optB88-vdW and RPBE are single points on those structures. optB88-vdW is close kin to rev-vdW-DF2, so their agreement shows little, and RPBE has no dispersion, so it binds large fragments too weakly. A star marks what is adsorbed. Each fragment is alone in its cell on a clean face, where a film that grows is crowded and rough. Energies are electronic, with no zero-point energy unless they say so. The slab is Ru80, with its lowest 40 atoms held, in a cell of 1.35 nm² by 22.5 Å, with a dipole correction. Its k-mesh is 2×2 shifted for structures and 3×3 for energies, which are extrapolated from a Gaussian smearing of 0.2 eV. Each energy had a search for lower electronic states. rev-vdW-DF2's also tested for a magnet, and the other methods have spin only where it found one. Free molecules and solids were relaxed in rev-vdW-DF2 too, in cells and meshes of their own, and each method has one cutoff for them and the slab. Atoms count as bonded within 1.22 times the sum of their covalent radii plus 0.1 Å, and hollows of different stacking aren't told apart. Wavenumbers are with the slab held still, so by the reduced mass the stretch of a bond to one of its atoms is too low, by up to about half where that atom is much the lighter.", "search": "The learned potential PET-MAD relaxed 112 starts, which were made by docking it at random sites. It then tried 64 changes to the lowest. Another learned potential relaxed 144 more starts. DFT relaxed 4 of the proposed structures.", "known_errors": ["Against 9 binding energies of H, O and small molecules on Ru, Rh and Ir, derived from measurements, the mean absolute error was 0.33 eV (29% of the mean size) in rev-vdW-DF2, 0.49 (43%) in r²SCAN+rVV10, 0.33 (29%) in optB88-vdW and 0.29 (25%) in RPBE. In rev-vdW-DF2, all of them were too strong. RPBE's error is mostly that of NH₃ and two alkanes, which it binds too weakly or not at all. In rev-vdW-DF2, 7 differences between them of over 0.2 eV (0.61 on average) were 25% off, and 100% had the right sign. So rev-vdW-DF2 missed our pass mark (0.2 eV and 25%, with differences under 50% off and 85% right in sign). Trends between faces are barely tested. No measured case had a halogen, a precursor or a large ligand, or was on Mo or a compound.", "A random 75 early fragments were searched again, about three times as hard and from another seed. In rev-vdW-DF2 that found a state over 0.1 eV lower (3% of a mean formation energy) in 6 of them, by at most 0.8 eV. The larger ones among them had had about 50 to 65 starts on PET-MAD, where later ones have 112."], "first_starts_that_became_something_else_on_PET-MAD": {"CCHC*": 1}, "formation_energy_eV": {"reaction": "3 CH4(g) → CHCC* + 5.5 H2(g)", "rev-vdW-DF2": 2.91, "r²SCAN+rVV10": 3.22, "optB88-vdW": 3.04, "RPBE": 3.96, "range": "1.05 eV, 32% of their mean size (0.31 eV without RPBE)", "signs": "agree"}, "in_rev-vdW-DF2": {"bonded": "C to 3 Ru; C to 2 Ru (×2)", "bonds_to_the_slab_Å": {"C1–Ru(s)": [1.98, 2.08, 2.08], "C2–Ru(s)": [2.3, 2.31], "C3–Ru(s)": [2.14, 2.15]}, "own_bonds_Å": {"C1–C2": 1.35, "C2–C3": 1.34, "C3–H4": 1.09}, "bader_charge_e": -0.86, "bader_charges_e": {"C1": -0.4, "C2": -0.35, "C3": -0.21, "H4": 0.11}, "work_function_eV": {"clean": 4.87, "with_it": 4.75}, "d_band_centre_of_the_bonded_atoms_when_clean_eV": -1.45, "largest_move_of_a_slab_atom_Å": 0.17, "wavenumbers_cm-1": "219 266 276 300 391 412 486 638 864 1073 1650 3091", "poses_and_their_eV_above_it_on_the_structures_mesh": [["C to 3 Ru; C to 2 Ru (×2)", 0.0], ["C to 3 Ru (×3)", 0.13], ["C to 3 Ru (×2); C to 2 Ru", 0.16], ["C to 4 Ru; C to 2 Ru (×2)", 0.16]], "structure_Å": "C1 0.00 0.00 -0.03; C2 1.10 0.12 0.75; C3 2.18 0.24 1.53; H4 2.34 0.25 2.61; Ru(s) 0.60 -1.36 -1.49; Ru(s) 0.30 1.46 -1.49; Ru(s) -1.88 -0.20 -0.64; Ru(s) 2.96 -0.99 -0.05; Ru(s) 2.67 1.60 -0.05"}, "run_times": ["a search for a fragment's poses with the learned potential PET-MAD (84 atoms): 439 s on 16 vCPUs (AMD EPYC).", "relaxations with a learned potential, and not DFT (84 atoms): 22 s on one shared H100.", "rev-vdW-DF2 relaxation of a slab, 5 runs (80 to 84 atoms): 45 to 273 s each on 16 vCPUs (AMD EPYC, Intel Xeon).", "rev-vdW-DF2 single point on a slab, with a search for lower electronic states, 3 runs (80 to 84 atoms): 29 to 524 s each on 16 vCPUs (AMD EPYC).", "r²SCAN+rVV10 single point on a slab, with a search for lower electronic states, 2 runs (80 to 84 atoms): 156 to 312 s each on 16 vCPUs (AMD EPYC, Intel Xeon).", "optB88-vdW single point on a slab, with a search for lower electronic states, 2 runs (80 to 84 atoms): 54 to 78 s each on 16 vCPUs (AMD EPYC).", "RPBE single point on a slab, with a search for lower electronic states, 2 runs (80 to 84 atoms): 37 to 52 s each on 16 vCPUs (AMD EPYC).", "rev-vdW-DF2 force constants of an adsorbate by finite differences in the DFT code (84 atoms): 568 s on 16 vCPUs (AMD EPYC)."]}